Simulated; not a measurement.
{"formula": "Mo4O11", "space_group": "Pc", "property": "effective masses", "method": {"name": "r²SCAN+U without spin–orbit coupling or phonons, as the bare bands' conductivity masses, averaged over each edge's carriers at 300 K", "program": "The DFT code and BoltzTraP2 26.3.1", "known_error": "We have no test on magnets, whose masses depend strongly on the functional and the U."}, "notes": ["A carrier's mass is the harmonic mean over directions.", "The distance to the next band is the least at one k-point, among the states within 0.1 eV of the edge.", "The moments are held in their order, which a real crystal may have lost at 300 K. Another order, even of nearly the same energy, can halve or double a heavy mass.", "Values are capped at 50 mₑ. A heavier mass is only rough, and the interpolation's noise can make it far too light.", "These masses can depend strongly on the U, and with the same U two codes differed by a quarter in one of our tests. Real carriers in such a crystal may hop as small polarons, which are left out.", "The remaining notes are on the crystal's structure and ground state.", "The gap in r²SCAN+U may be too narrow, but a U on Mo or W can also open a gap in a crystal that is really a metal.", "r²SCAN+U can choose the wrong magnetic order, or give one to a crystal that really has none.", "With a U, an order of the d orbitals can distort a crystal far more than it really does."], "caution": "Some of these results are doubtful; see the notes after them.", "values": {"electron_mass_mₑ": 1.3, "electron_masses_by_direction_mₑ": {"along b": 0.75, "along a": 1.1, "along c": 15}, "electron_density_of_states_mass_mₑ": 3.0, "effective_density_of_conduction_states_at_300_K_per_cm3": 1.3e+20, "distance_to_the_next_conduction_band_of_its_spin_eV": 0.0, "hole_mass_mₑ": 1.6, "hole_masses_by_direction_mₑ": {"along b": 0.87, "along a": 1.3, "along c": "over 50"}, "hole_density_of_states_mass_mₑ": 3.7, "effective_density_of_valence_states_at_300_K_per_cm3": 1.8e+20, "distance_to_the_next_valence_band_of_its_spin_eV": 0.0}, "structure": {"cell": {"a": 5.521, "b": 6.829, "c": 24.644, "beta": 90.13}, "sites": [["Mo", "2a", 0, 0.0521, 0], ["Mo", "2a", 0.0002, 0.4105, 0.1168], ["Mo", "2a", 0.4847, 0.3817, 0.9431], ["Mo", "2a", 0.4948, 0.2678, 0.5615], ["Mo", "2a", 0.5012, 0.4477, 0.295], ["Mo", "2a", 0.504, 0.1036, 0.1754], ["Mo", "2a", 0.9851, 0.1176, 0.3521], ["Mo", "2a", 0.9993, 0.2271, 0.7335], ["O", "2a", 0.0032, 0.0667, 0.4226], ["O", "2a", 0.0031, 0.4036, 0.681], ["O", "2a", 0.2082, 0.2634, 0.9554], ["O", "2a", 0.2224, 0.2741, 0.3346], ["O", "2a", 0.23, 0.0666, 0.7117], ["O", "2a", 0.2377, 0.4069, 0.5796], ["O", "2a", 0.2656, 0.0765, 0.5176], ["O", "2a", 0.2671, 0.2533, 0.1453], ["O", "2a", 0.2698, 0.3925, 0.7743], ["O", "2a", 0.4878, 0.2728, 0.242], ["O", "2a", 0.4969, 0.0897, 0.615], ["O", "2a", 0.5026, 0.4068, 0.4842], ["O", "2a", 0.504, 0.437, 0.8728], ["O", "2a", 0.7091, 0.2361, 0.3389], ["O", "2a", 0.7203, 0.2224, 0.9602], ["O", "2a", 0.7217, 0.4286, 0.5857], ["O", "2a", 0.738, 0.0924, 0.7158], ["O", "2a", 0.7624, 0.2309, 0.1523], ["O", "2a", 0.7644, 0.4247, 0.7773], ["O", "2a", 0.772, 0.1085, 0.5221], ["O", "2a", 0.9923, 0.2285, 0.052], ["O", "2a", 0.999, 0.0968, 0.8122]], "relaxed_in": "r²SCAN+U (U = 2.7 eV on Mo)", "starting_structure": "a calculated one from the Materials Project"}, "ground_state": {"method": "r²SCAN+U", "program": "dft", "energy_above_hull_meV_per_atom": 6, "magnetic_order": "antiferromagnetic"}, "notes_on_the_results": {"notes": ["Holes: 0.87 mₑ along b, 1.33 along a and over 600 along c, with a harmonic mean of 1.57. Their density-of-states mass, with all bands and valleys, is 3.73 mₑ. At the edge's own wavevector, the next band of its spin lies 0.13 eV lower. Among the states within 0.1 eV of the edge, that vertical distance falls to zero.", "HSE06 puts a band edge in another valley, so the masses may differ from these.", "The magnetic cell is twice as large as the crystal's primitive cell. That folds the bands, so the next band can be the same one, brought from another wavevector.", "The remaining notes are on the crystal's structure and ground state.", "The crystal's relaxation began in space group Pna2_1 with 60 atoms in the primitive cell, and didn't keep that symmetry."]}, "run_times": {"this_property": ["r²SCAN+U single point with band energies, 12 runs (120 atoms, 24 k-points, spin-polarised): from 4.6 min (bands at 12 k-points) to 46 min (bands at 108 k-points) on 16 vCPUs (AMD EPYC), summing to 5.4 h.", "BoltzTraP2, band interpolation and Boltzmann transport (120 atoms, 28 bands, 601 irreducible k-points): 10 s on 4 vCPUs (AMD EPYC).", "Together these used 86 vCPU-hours."]}}